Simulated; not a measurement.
{"formula": "BaMgTe2", "space_group": "Pnma", "property": "relaxed structure and formation energy", "method": {"name": "r²SCAN+rVV10", "program": "dft", "known_error": "On compounds with a large volume per atom in our tests, it missed measured formation enthalpies by 0.06 eV per atom and volumes by 1.7% on average. Its competing phases and elements may have used any of our builds. Put on one zero, their energies agreed within 0.13 meV per atom in nine of ten, but about one magnetic run in fifty ended in another state."}, "notes": ["A learned potential took the relaxation's first steps, and DFT finished it. No distortion of lower symmetry was looked for, except any that an order of spins or orbitals brings, so the crystal may be unstable against one.", "The values with spin–orbit coupling rest on a further run, with no atom moved. All the others leave it out.", "The hull is built from a list of measured and predicted phases of these elements, in the same method. Most of those were relaxed by a learned potential and then loosely by DFT, which in a few left the potential's cell as it was.", "A label such as Te1 counts that element's sites, in the structure's order.", "The formation energy is relative to bcc Ba, hcp Mg and trigonal Te.", "Our list of phases has no other structure of this formula, so none was compared.", "The gap in r²SCAN+rVV10 is typically 20 to 30% too narrow, by our tests.", "With spin–orbit coupling a gap in r²SCAN+rVV10 is usually too narrow, so it needn't be nearer the real one than the gap without."], "values": {"formation_energy_eV_per_atom": -1.54, "energy_above_hull_meV_per_atom": 37, "cohesive_energy_eV_per_atom": 3.8, "band_gap_eV": 1.59, "gap_is_direct": true, "least_direct_gap_eV": 1.59, "density_g_per_cm3": 4.98, "volume_Å3_per_atom": 34.75, "magnetic_order": "none", "formation_energy_with_spin_orbit_eV_per_atom": -1.532, "band_gap_with_spin_orbit_eV": 1.47, "least_direct_gap_with_spin_orbit_eV": 1.47, "dimensions_of_bonding": 3, "is_polar": false, "nearest_neighbours_Å": {"Mg–Te": 2.79, "Ba–Te": 3.45}, "neighbours": {"Ba": "7 Te at 3.45 to 3.69 Å", "Mg": "5 Te at 2.79 to 3.16 Å [MgTe₅ trigonal bipyramid]", "Te1": "2 Mg at 2.79 and 3.09 Å (171° apart) and 4 Ba (2 at 3.45 and 2 at 3.49 Å)", "Te2": "3 Mg (2 at 2.84 and 1 at 3.16 Å) and 3 Ba (2 at 3.60 and 1 at 3.69 Å)"}, "lowest_mixture_of_other_formulas": [{"formula": "Ba2MgTe3", "space_group": "Pnma", "share_of_atoms": 0.75, "formation_energy_eV_per_atom": -1.759, "structure_is_from": "Alexandria"}, {"formula": "MgTe", "space_group": "P6_3mc", "share_of_atoms": 0.25, "formation_energy_eV_per_atom": -1.029, "structure_is_from": "the Materials Project"}], "energy_above_that_mixture_meV_per_atom": 37}, "structure": {"cell": {"a": 8.009, "b": 4.632, "c": 14.987}, "sites": [["Ba", "4c", 0.1248, 0.25, 0.1408], ["Mg", "4c", 0.4112, 0.25, 0.8927], ["Te", "4c", 0.1259, 0.25, 0.7535], ["Te", "4c", 0.2201, 0.25, 0.4765]], "relaxed_in": "r²SCAN+rVV10", "before_relaxation": {"source": "a calculated one from the Alexandria database", "space_group": "Pnma", "cell": {"a": 8.155, "b": 4.667, "c": 15.192}, "sites": [["Ba", "4c", 0.1233, 0.25, 0.1442], ["Mg", "4c", 0.4242, 0.25, 0.8985], ["Te", "4c", 0.1241, 0.25, 0.7508], ["Te", "4c", 0.2214, 0.25, 0.4751]]}}, "notes_on_the_results": {"notes": ["Through its 7 Te, Ba shares faces with 2 Ba, edges with 4 Ba and 7 Mg, and corners with 4 Ba and 3 Mg. Through its 5 Te, Mg shares edges with 7 Ba and 2 Mg, and corners with 3 Ba and 4 Mg (Mg–Te–Mg 109 to 171°).", "No moments survive from a start with parallel spins.", "The band gap is direct, at Γ."]}, "run_times": {"relaxation_and_ground_state": ["The learned potential PET-MAD, first guess at the structure, which DFT may not use (16 atoms): 13 s on 4 vCPUs (Intel Xeon).", "r²SCAN+rVV10 single point, 3 runs (16 atoms): from 7 s (12 k-points) to 36 s (16 k-points, spin-polarised) on 4 vCPUs, summing to 66 s.", "r²SCAN+rVV10 relaxation (16 atoms, 16 k-points, 8 steps): 11 s on 16 vCPUs (Intel Xeon).", "r²SCAN+rVV10 single point with band energies (16 atoms, 24 k-points, bands at 86 k-points): 4 s on one H100 GPU.", "r²SCAN+rVV10 single point with band energies (16 atoms, 24 k-points, bands at 7 k-points): 33 s on 4 vCPUs (AMD EPYC 7R43).", "r²SCAN+rVV10+SOC single point with band energies (16 atoms, 12 k-points, bands at 13 k-points): 3 s on one H100 GPU.", "r²SCAN+rVV10+SOC single point with band energies (16 atoms, 12 k-points, with a search for the band edges over many further k-points): 20 s on 16 vCPUs (Intel Xeon).", "Together these used 16 vCPU-minutes and 7 s of an H100."]}}